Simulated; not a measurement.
{"formula": "NdB6", "space_group": "Pm-3m", "property": "the elastic constants, and the bulk, shear and Young's moduli, in HSE06", "method": {"name": "small strains in HSE06, starting from the crystal as relaxed in HSE06", "program": "dft", "run_in": "HSE06", "as_run": ["The DFT code strained the relaxed crystal in HSE06. Its stresses are corrected for a coarse k-mesh by runs of r²SCAN. r²SCAN has next to no gap there, so that correction is rough."], "in_general": "The crystal is relaxed in HSE06, with D3 dispersion if its ground state is in HSE06+D3 or has layers, chains or molecules, and strained slightly along each independent direction, in its magnetic order. Each cell's atoms are relaxed on a coarse k-mesh, and r²SCAN's change of stress on a fine one corrects for that, except in magnetic, correlated or nearly gapless insulators. The moduli are Hill's means at 0 K. The DFT code relaxes the crystal and each strained cell's atoms, and gives the stresses. Our own scripts combine them and fit the constants.", "caveats": ["Our PAW files hold the 4f electrons of Nd in the core, as those of a trivalent ion, so its 4f moments and levels are left out unless a method treats that shell by name."]}, "caution": "Some of these results are doubtful; see the notes after them.", "values": {"bulk_modulus_in_HSE06_in_GPa": 183, "shear_modulus_in_HSE06_in_GPa": 116, "Young's_modulus_in_HSE06_in_GPa": 287}, "structure": {"cell": {"a": 4.12}, "sites": [["Nd", "1a", 0, 0, 0], ["B", "6f", 0.2003, 0.5, 0.5]], "relaxed_in": "HSE06", "starting_structure": "a measured one from the Crystallography Open Database"}, "notes_on_the_results": {"notes": ["The DFT code strained the relaxed crystal in HSE06. Its stresses are corrected for a coarse k-mesh by runs of r²SCAN. r²SCAN has next to no gap there, so that correction is rough.", "Elastic constants in GPa (atoms relaxed under strains of about 2%): C₁₁ = 489, C₁₂ = 29.6, C₄₄ = 70.2.", "A polycrystal, by Hill's mean: bulk modulus 183 GPa, shear modulus 116 GPa, Young's modulus 287 GPa, Poisson's ratio 0.24. The crystal is so anisotropic that the mean is only a rough guide, since Reuss's and Voigt's bounds put the shear modulus between 97.3 and 134 GPa.", "With 500 k-points on the coarse mesh in place of 256, the bulk and shear moduli are 183 and 116 GPa, and single strains' stiffnesses move by up to 1%.", "Held at the hybrid's lattice and not its own, and with its atoms relaxed, r²SCAN gives a bulk modulus of 186 GPa and a shear modulus of 121 GPa."], "on_the_method": {"caveats": ["With 500 k-points on the coarse mesh in place of 256, the bulk and shear moduli are 183 and 116 GPa, and single strains' stiffnesses move by up to 1%."]}}, "run_times": {"this_calculation": ["r²SCAN relaxation in a fixed cell for the elastic constants, 3 runs (7 atoms, 17×17×17 k-mesh): from 6 s (3 steps) to 24 s (5 steps) on 16 vCPUs, summing to 52 s.", "HSE06 relaxation in a fixed cell for the elastic constants, 2 runs (7 atoms, 256 k-points, 3 steps): 39 to 72 s each on 16 vCPUs.", "r²SCAN single point for the elastic constants, 4 runs (7 atoms): from 2 s (256 k-points) to 5 s (500 k-points) on 4 vCPUs, summing to 14 s.", "r²SCAN single point for the elastic constants, 2 runs (7 atoms, 17×17×17 k-mesh): 5 to 13 s each on 16 vCPUs (AMD EPYC).", "HSE06 single point for the elastic constants, 2 runs (7 atoms, 500 k-points): 49 to 61 s each on 16 vCPUs (Intel Xeon).", "Together these used 79 vCPU-minutes."]}}